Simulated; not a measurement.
{"formula": "Ca2Pt4Si3Sb", "space_group": "P-4m2", "property": "Mössbauer parameters", "of": {"nucleus": "121Sb"}, "method": {"name": "r²SCAN", "program": "dft", "known_error": "In our tests its isomer shifts missed 16 measured ones by 0.5 mm/s on average, and its quadrupole couplings missed 83 measured ones of various elements, three of them Sb's, by 10% in the median."}, "notes": ["The parameters are for atoms at rest. Velocities are for the γ ray of 37.13 keV. The coupling is eQVzz, for the ground level's tabulated quadrupole moment Q of −543 mb (Stone, IAEA, INDC(NDS)-0833, 2021).", "The isomer shift is against InSb, from the density at the nucleus by a straight line that is fitted to the measured shifts of 16 sites. In our tests that line put InSb itself at +0.47 mm/s, and not at zero. How well it ranks similar crystals hasn't been tested.", "Spin–orbit coupling is left out, which can move the gradients at and beside Pt and Sb. In our tests it moved some heavy elements' by next to nothing, and Bi's in Bi₂Se₃ by over half."], "structure": {"cell": {"a": 4.306, "c": 10.087}, "sites": [["Ca", "2g", 0, 0.5, 0.2414], ["Pt", "1a", 0, 0, 0], ["Pt", "1b", 0.5, 0.5, 0], ["Pt", "2g", 0, 0.5, 0.6454], ["Si", "1c", 0.5, 0.5, 0.5], ["Si", "2g", 0, 0.5, 0.8809], ["Sb", "1d", 0, 0, 0.5]], "relaxed_in": "r²SCAN", "starting_structure": "a calculated one from the Alexandria database"}, "values": {"sites": {"Sb": {"isomer_shift_mm_per_s": 1.09, "quadrupole_coupling_mm_per_s": 7.27, "Vzz_1e21_V_per_m2": -16.6, "asymmetry": 0, "Vzz_axis": "along c"}}}, "ground_state": {"method": "r²SCAN", "program": "dft", "energy_above_hull_meV_per_atom": 87, "magnetic_order": "none"}, "notes_on_the_results": {"notes": ["By Löwdin's projections, Sb's valence shell holds 1.56 s and 3.37 p electrons, of which the p orbital along the axis of Vzz holds 1.27 electrons, and the two across it 1.05 each on average. These counts move charge from anions to cations, so they compare only between sites with like neighbours, and to about 0.03 electron. In our tests such counts followed large changes of a gradient, but not always those of about 10%. In a few test crystals an s electron was worth about −19 mm/s of shift, and a p electron +1."]}, "run_times": {"this_property": ["r²SCAN single point with electric field gradients (10 atoms, 2,250 k-points): 24 s on 16 vCPUs (AMD EPYC).", "r²SCAN single point with electric field gradients (10 atoms, 968 k-points): 28 s on 4 vCPUs (AMD EPYC).", "r²SCAN single point (10 atoms, 486 k-points): 33 s on 4 vCPUs (AMD EPYC).", "Together these used 10 vCPU-minutes."]}}